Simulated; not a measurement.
{"formula": "TiAu4", "space_group": "I4/m", "property": "lattice thermal conductivity", "of": {"temperature_K": 600}, "method": {"name": "the phonons' Boltzmann equation with three-phonon, four-phonon and isotope scattering but none by electrons or spins, and wave-like tunnelling between branches, on forces from r²SCAN", "program": "The DFT code, phono3py 4.13 and FourPhonon 1.3, with our own scripts for the force constants", "known_error": "In our test on six metals, against the lattice's part in published calculations that have the electrons' scattering, three came within 15% and three were about 2 to 4 times too high, and four carbides and nitrides that we checked for their high values were 4 to 9 times too high."}, "notes": ["The conductivity is a mean over directions, for the perfect lattice as it is at 0 K, whether or not that survives to this temperature.", "The force constants were fitted to the forces in 80 randomly displaced supercells, without the long-range forces of Born charges, which need a gap.", "The forces are those of its antiferromagnetic order at 0 K. Heat that the spins carry is left out, and so is their scattering of phonons.", "In r²SCAN the crystal has no gap, or one of under 0.1 eV. Heat that electrons carry, which is most of a good metal's, is left out, and so is their scattering of phonons. In our test, InAs, InSb and black phosphorus, whose calculated gaps are under 0.1 eV, came within 13% of their measured conductivities. Cu, TiC and θ-TaN came within 15% of the lattice's part in published calculations that have that scattering, but W was 4 times as high. Al was about 2 to 3.5 times as high as published even without it.", "The strongest bonds set the cubic forces' share, which says little of a loosely held atom.", "The carriers' medians are weighted by the heat that each mode carries, and that of the free path needn't be the product of the other two. These medians follow whichever modes still carry the heat, so more scattering can raise them.", "Branches are counted from the lowest at each wavevector.", "The phonons' mesh has 2,754 wavevectors, and a listed mode's share of the heat is that of all its equivalent wavevectors together. The modes nearest Γ also stand for the longer waves that the mesh misses, so their shares, and those of the lowest frequencies, depend on the mesh. The four-phonon rates are sampled at random, so the lifetime and share of a mode that is scattered mostly that way can be far off.", "Tunnelling between branches is in the conductivity, and is left out of the shares of the heat and of the medians. Tunnelling isn't calculated again for any figure in grains, with one isotope or without four-phonon scattering.", "The grains' walls are taken to scatter every phonon.", "The heat capacity and the diffusivity too are the vibrations' alone.", "The supercells' electrons are smeared by 0.2 eV, which weakens any anomaly that comes from the Fermi surface.", "Wavevectors q are in the reciprocal axes of the conventional cell.", "The values leave out spin–orbit coupling."], "caution": "Some of these results are doubtful; see the notes after them.", "values": {"conductivity_W_per_m_K": 1.2, "conductivity_by_axis_W_per_m_K": {"a": 1.2, "b": 1.2, "c": 1.3}, "isotopically_pure_conductivity_W_per_m_K": 1.2, "conductivity_in_100_nm_grains_W_per_m_K": 1.1, "lattice_thermal_diffusivity_mm2_per_s": 0.5, "isochoric_heat_capacity_MJ_per_m3_K": 2.42, "heat_carriers": {"median_free_path_nm": 5.2, "median_speed_km_per_s": 1.5, "median_lifetime_ps": 3.0, "percent_of_heat_capacity_that_carries_half_the_heat": 2.0}, "frequency_below_which_heat_is_carried_cm-1": {"50%": 44, "90%": 102}, "percent_of_heat_by_frequency_cm-1": {"0 to 20": 18, "20 to 40": 26, "40 to 60": 24, "60 to 80": 12, "80 to 100": 10, "100 to 120": 6, "120 to 140": 2, "over 140": 3}, "percent_of_heat_by_branch": {"1": 24, "2": 19, "3": 28, "4": 5, "5": 3, "6": 5, "7 to 15": 15}, "modes_that_carry_the_most_heat": [{"branch": 3, "at": "q = (1/9, 0, 0)", "equivalent_wavevectors": 4, "frequency_cm-1": 20, "speed_km_per_s": 3.4, "lifetime_ps": 31, "percent_of_heat": 4.8}, {"branch": 3, "at": "q = (1/9, 0, 1/17)", "equivalent_wavevectors": 8, "frequency_cm-1": 28, "speed_km_per_s": 3.6, "lifetime_ps": 12, "percent_of_heat": 3.4}, {"branch": 3, "at": "q = (0, 0, 1/17)", "equivalent_wavevectors": 2, "frequency_cm-1": 16, "speed_km_per_s": 3.3, "lifetime_ps": 51, "percent_of_heat": 2.9}, {"branch": 3, "at": "q = (1/9, 1/9, 0)", "equivalent_wavevectors": 4, "frequency_cm-1": 28, "speed_km_per_s": 3.4, "lifetime_ps": 18, "percent_of_heat": 2.2}, {"branch": 3, "at": "q = (1/9, 1/9, 1/17)", "equivalent_wavevectors": 8, "frequency_cm-1": 34, "speed_km_per_s": 3.5, "lifetime_ps": 8.4, "percent_of_heat": 1.9}, {"branch": 1, "at": "q = (1/9, 0, 0)", "equivalent_wavevectors": 4, "frequency_cm-1": 9, "speed_km_per_s": 1.6, "lifetime_ps": 34, "percent_of_heat": 1.2}, {"branch": 3, "at": "q = (1/9, 0, 2/17)", "equivalent_wavevectors": 8, "frequency_cm-1": 40, "speed_km_per_s": 3.4, "lifetime_ps": 6.4, "percent_of_heat": 1.2}, {"branch": 2, "at": "q = (1/9, 0, 1/17)", "equivalent_wavevectors": 8, "frequency_cm-1": 13, "speed_km_per_s": 1.8, "lifetime_ps": 17, "percent_of_heat": 1.1}], "heat_capacity_weighted_anharmonic_linewidth_percent_of_frequency": 5.1, "cubic_forces_at_classical_thermal_displacements_percent_of_harmonic": 28, "four_phonon_percent_of_heat_carrying_phonons_scattering": 20, "tunnelling_percent_of_conductivity": 13}, "structure": {"cell": {"a": 6.511, "c": 4.008}, "sites": [["Ti", "2a", 0, 0, 0], ["Au", "8h", 0.2061, 0.3949, 0]], "relaxed_in": "r²SCAN", "starting_structure": "a calculated one from the Materials Project"}, "ground_state": {"method": "r²SCAN", "program": "dft", "energy_above_hull_meV_per_atom": 0, "magnetic_order": "antiferromagnetic"}, "notes_on_the_results": {"notes": ["The conductivity would be 24% higher without four-phonon scattering, and unchanged in the relaxation-time approximation.", "Our own correction for the longest sound waves, which phono3py's mesh samples poorly, gives 8% of the conductivity.", "At 600 K its phonons are strongly damped. Heat then also shifts their frequencies, which is left out, and can change the value by a third or more.", "A separate calculation of its harmonic spectrum, by frozen waves, found no imaginary mode at its own wavevectors.", "The remaining notes are on the crystal's structure and ground state.", "Learned potentials relaxed some other structures of this formula and put them higher, and DFT didn't calculate them, so one may still be lower.", "Only some starts reach its moments, and DFT often gives such a metal moments that the real one lacks, so this one's may not be real."]}, "run_times": {"this_property": ["Drawing of randomly displaced supercells: 1 s on 4 vCPUs (AMD EPYC).", "r²SCAN single point, 86 runs (spin-polarised): from 1.8 min (30 atoms, 48 k-points) to 58 min (50 atoms, 4×4×4 k-mesh) on 16 vCPUs, summing to 9.1 h.", "phono3py and FourPhonon, phonon Boltzmann transport with three-phonon scattering and randomly sampled four-phonon processes, after a fit of force constants to given forces (5 atoms, 2,754 three-phonon q-points): 4.5 min on 16 vCPUs (AMD EPYC).", "Together these used 147 vCPU-hours."]}}